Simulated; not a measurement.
{"formula": "Sn2Te5", "space_group": "C2/m", "property": "lattice thermal conductivity", "of": {"temperature_K": 300}, "method": {"name": "the phonons' Boltzmann equation with three-phonon, four-phonon and isotope scattering, and wave-like tunnelling between branches, on forces from r²SCAN+rVV10", "program": "The DFT code, phono3py 4.13 and FourPhonon 1.3, with our own scripts for the force constants", "known_error": "In our test of r²SCAN+rVV10 near 300 K on 14 crystals of layers or chains, and none of molecules, it was typically a factor of 1.4 from the measured value, and mostly too high."}, "notes": ["The conductivity is a mean over directions, for the perfect lattice as it is at 0 K, whether or not that survives to this temperature.", "The force constants were fitted to the forces in 206 randomly displaced supercells, with Born charges found by perturbation theory with r²SCAN.", "Across weak bonds the value is the least sure: in three layered crystals, other random supercells moved it by 11 to 24%, and the ratio of the best direction to the worst by up to 37%.", "The strongest bonds set the cubic forces' share, which says little of a loosely held atom.", "The carriers' medians are weighted by the heat that each mode carries, and that of the free path needn't be the product of the other two. These medians follow whichever modes still carry the heat, so more scattering can raise them.", "The carriers' speed along a direction is only its part that way, and the figures that name no direction are of the mean.", "Branches are counted from the lowest at each wavevector.", "The phonons' mesh has 1,710 wavevectors, and a listed mode's share of the heat is that of all its equivalent wavevectors together. The modes nearest Γ also stand for the longer waves that the mesh misses, so their shares, and those of the lowest frequencies, depend on the mesh. The four-phonon rates are sampled at random, so the lifetime and share of a mode that is scattered mostly that way can be far off.", "Tunnelling between branches is in the conductivity, and is left out of the shares of the heat and of the medians.", "The grains' walls are taken to scatter every phonon. The values by axis within one grain have the bulk crystal's tunnelling.", "An element's sites are numbered in the order in which the structure lists them.", "Wavevectors q are in the reciprocal axes of the conventional cell.", "The values leave out spin–orbit coupling."], "caution": "Some of these results are doubtful; see the notes after them.", "values": {"conductivity_W_per_m_K": 0.93, "conductivity_by_axis_W_per_m_K": {"a": 0.58, "b": 1.7, "c": 0.59}, "principal_conductivities_W_per_m_K": [0.46, 0.61, 1.7], "isotopically_pure_conductivity_W_per_m_K": 0.94, "conductivity_in_100_nm_grains_W_per_m_K": 0.76, "conductivity_by_axis_within_one_100_nm_grain_W_per_m_K": {"a": 0.46, "b": 1.5, "c": 0.45}, "frequency_below_which_heat_is_carried_in_100_nm_grains_cm-1": {"50%": 35, "90%": 89}, "percent_of_heat_by_the_lowest_three_branches_in_100_nm_grains": 50, "lattice_thermal_diffusivity_mm2_per_s": 0.8, "isochoric_heat_capacity_MJ_per_m3_K": 1.16, "heat_carriers": {"median_free_path_nm": 10, "median_speed_km_per_s": 1.3, "median_lifetime_ps": 8.9, "percent_of_heat_capacity_that_carries_half_the_heat": 2.6}, "heat_carriers_along_the_best_direction": {"median_speed_km_per_s": 1.1, "median_lifetime_ps": 7.1, "percent_of_heat_capacity_that_carries_half_the_heat": 2.9}, "heat_carriers_along_the_worst_direction": {"median_speed_km_per_s": 0.86, "median_lifetime_ps": 17, "percent_of_heat_capacity_that_carries_half_the_heat": 0.3}, "frequency_below_which_heat_is_carried_cm-1": {"50%": 29, "90%": 80}, "percent_of_heat_by_frequency_cm-1": {"0 to 20": 35, "20 to 40": 32, "40 to 60": 16, "60 to 80": 6, "80 to 100": 4, "100 to 120": 3, "over 120": 4}, "percent_of_heat_by_branch": {"1": 14, "2": 23, "3": 21, "4": 10, "5": 9, "6": 4, "7 to 21": 19}, "modes_that_carry_the_most_heat": [{"branch": 3, "at": "q = (0, 1/19, 1/9)", "equivalent_wavevectors": 4, "frequency_cm-1": 16, "speed_km_per_s": 2.7, "lifetime_ps": 35, "percent_of_heat": 1.9}, {"branch": 3, "at": "q = (0, 1/19, 0)", "equivalent_wavevectors": 2, "frequency_cm-1": 12, "speed_km_per_s": 2.9, "lifetime_ps": 55, "percent_of_heat": 1.9}, {"branch": 2, "at": "q = (0, 0, 1/9)", "equivalent_wavevectors": 2, "frequency_cm-1": 7, "speed_km_per_s": 1.5, "lifetime_ps": 170, "percent_of_heat": 1.9}, {"branch": 3, "at": "q = (1/5, 1/19, −1/9)", "equivalent_wavevectors": 4, "frequency_cm-1": 17, "speed_km_per_s": 2.7, "lifetime_ps": 31, "percent_of_heat": 1.7}, {"branch": 1, "at": "q = (0, 1/19, 1/9)", "equivalent_wavevectors": 4, "frequency_cm-1": 7, "speed_km_per_s": 1.5, "lifetime_ps": 77, "percent_of_heat": 1.3}, {"branch": 2, "at": "q = (0, 1/19, 0)", "equivalent_wavevectors": 2, "frequency_cm-1": 8, "speed_km_per_s": 1.8, "lifetime_ps": 99, "percent_of_heat": 1.2}, {"branch": 1, "at": "q = (0, 0, 1/9)", "equivalent_wavevectors": 2, "frequency_cm-1": 6, "speed_km_per_s": 1.5, "lifetime_ps": 110, "percent_of_heat": 1.1}, {"branch": 3, "at": "q = (1/5, 1/19, 0)", "equivalent_wavevectors": 4, "frequency_cm-1": 16, "speed_km_per_s": 2.2, "lifetime_ps": 31, "percent_of_heat": 1.1}], "heat_capacity_weighted_anharmonic_linewidth_percent_of_frequency": 4.1, "cubic_forces_at_classical_thermal_displacements_percent_of_harmonic": 21, "four_phonon_percent_of_heat_carrying_phonons_scattering": 15, "tunnelling_percent_of_conductivity": 9}, "structure": {"cell": {"a": 14.419, "b": 4.288, "c": 9.673, "beta": 124.97}, "sites": [["Sn", "4i", 0.3779, 0, 0.6386], ["Te", "2a", 0, 0, 0], ["Te", "4i", 0.1191, 0, 0.5709], ["Te", "4i", 0.3899, 0, 0.0872]], "relaxed_in": "r²SCAN+rVV10", "starting_structure": "a calculated one from the Alexandria database"}, "ground_state": {"method": "r²SCAN+rVV10", "program": "dft", "energy_above_hull_meV_per_atom": 74, "magnetic_order": "none"}, "notes_on_the_results": {"notes": ["The direction of the lowest principal value lies 26° from the normal to b and c.", "The conductivity would be 21% higher without four-phonon scattering, and 5% lower in the relaxation-time approximation.", "Our own correction for the longest sound waves, which phono3py's mesh samples poorly, gives 8% of the conductivity.", "Tunnelling isn't calculated again for the mean values without four-phonon scattering, with one isotope of each element and in grains, but is held at 0.08 W/(m K).", "By the fitted force constants, the lowest optical mode at Γ is 24 cm⁻¹, moving the atoms mostly along a, with 86% of its kinetic energy on Te (35% on Te2 and 29% on Te3) and 14% on Sn; and the lowest mode of the waves that double the cell, at q = (0, 0, 1/2), is 14 cm⁻¹, moving the atoms mostly along a, with 68% of its kinetic energy on Te (61% on Te2) and 32% on Sn. Under 40 cm⁻¹ the fit can be off by tens of cm⁻¹, and can hide a weak instability.", "At 300 K its phonons are strongly damped. Heat then also shifts their frequencies, which is left out, and can change the value by a third or more.", "A separate calculation of its harmonic spectrum, by frozen waves, found no imaginary mode at its own wavevectors.", "The remaining notes are on the crystal's structure and ground state.", "In r²SCAN+rVV10, a gap as narrow as this crystal's is often half the real one, or less."]}, "run_times": {"this_property": ["Drawing of randomly displaced supercells: 1 s on 4 vCPUs (Intel Xeon).", "r²SCAN+rVV10 single point, 210 runs: from 13 s (21 atoms, 24 k-points) to 50 s (35 atoms, 24 k-points) on 16 vCPUs (AMD EPYC), summing to 84 min.", "r²SCAN DFPT permittivity and Born charges with their ground state (7 atoms, 180 k-points, 400-point k-mesh for the density and further k-points of its own for the field's response): 3.1 min on 16 vCPUs (AMD EPYC).", "phono3py and FourPhonon, phonon Boltzmann transport with three-phonon scattering and randomly sampled four-phonon processes, after a fit of force constants to given forces (7 atoms, 1,710 three-phonon q-points): 6.1 min on 16 vCPUs (Intel Xeon).", "Together these used 25 vCPU-hours."]}}